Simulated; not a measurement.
{"formula": "Bi2InO4Cl", "space_group": "P4/mmm", "property": "effective masses", "method": {"name": "r²SCAN without spin–orbit coupling or phonons, as the bare bands' conductivity masses, averaged over each edge's carriers at 300 K", "program": "The DFT code and BoltzTraP2 26.3.1", "known_error": "Without spin–orbit coupling, masses in compounds of Tl, Pb, Bi, Po or At can be far off, and in our tests on two lead chalcogenides were about four times the measured ones or more."}, "notes": ["A carrier's mass is the harmonic mean over directions.", "The distance to the next band is the least at one k-point, among the states within 0.1 eV of the edge.", "Spin–orbit coupling on its heavy atoms can change the masses markedly.", "The remaining notes are on the crystal's structure and ground state.", "The gap of an oxide of Zn, Cd, In or tetravalent Sn in r²SCAN is often half the real one.", "With spin–orbit coupling a gap in r²SCAN is usually too narrow, so it needn't be nearer the real one than the gap without."], "values": {"electron_mass_mₑ": 0.29, "electron_masses_by_direction_mₑ": {"in the ab plane": 0.24, "along c": 0.44}, "electron_density_of_states_mass_mₑ": 0.29, "effective_density_of_conduction_states_at_300_K_per_cm3": 3.9e+18, "conduction_bottom_at": "Γ", "distance_to_the_next_conduction_band_eV": 1.77, "hole_mass_mₑ": 1.0, "hole_masses_by_direction_mₑ": {"in the ab plane": 0.92, "along c": 1.3}, "hole_density_of_states_mass_mₑ": 1.8, "effective_density_of_valence_states_at_300_K_per_cm3": 6.2e+19, "valence_top_at": "R", "distance_to_the_next_valence_band_eV": 0.83}, "structure": {"cell": {"a": 3.806, "c": 8.951}, "sites": [["Bi", "2g", 0, 0, 0.2742], ["In", "1c", 0.5, 0.5, 0], ["O", "4i", 0, 0.5, 0.1476], ["Cl", "1d", 0.5, 0.5, 0.5]], "relaxed_in": "r²SCAN", "starting_structure": "a calculated one, made by putting other elements into a structure from the Materials Project or the Crystallography Open Database and relaxing it with the learned potential PET-OMat"}, "ground_state": {"method": "r²SCAN", "program": "dft", "energy_above_hull_meV_per_atom": 8, "magnetic_order": "none"}, "run_times": {"this_property": ["r²SCAN single point with band energies, 4 runs (8 atoms, 72 k-points): from 6 s (bands at 50 k-points) to 13 s (bands at 219 k-points) on 4 vCPUs (AMD EPYC), summing to 37 s.", "r²SCAN single point with band energies, 2 runs (8 atoms, 72 k-points, bands at 320 k-points): 6 to 9 s each on 16 vCPUs (AMD EPYC).", "BoltzTraP2, band interpolation and Boltzmann transport (8 atoms, 3 bands, 486 irreducible k-points): 16 s on 4 vCPUs (Intel Xeon).", "Together these used 7.5 vCPU-minutes."]}}